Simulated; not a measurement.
{"formula": "AuAlS2", "space_group": "P6_3/mmc", "property": "surface energy and band edges", "of": {"face": "(1 1 -2 0)", "termination": "AuAlS2, with AuAlS2 at 1.77 Å beneath it as cut"}, "method": {"name": "r²SCAN on a slab, with HSE06 for the band edges that are marked so", "program": "dft", "known_error": "In our tests on ten faces, ionisation energies were on average 0.4 eV off in HSE06 and 0.8 in r²SCAN, and up to 1.1 and 1.7 too low (MgO), and seven faces' affinities 0.3 and 0.4 eV off on average, and up to 0.9 and 1.2; the surface energy is untested."}, "notes": ["The cut breaks 9.1 Al–S (2.41 Å) bonds per nm², for the two new faces together.", "The slab is bare and stoichiometric. A learned potential (PET-OMat) chose its cut and starting positions, from which r²SCAN relaxed it, with its middle held. A reconstruction may have been missed.", "The values leave out spin–orbit coupling.", "The remaining notes are on the crystal's structure and ground state.", "The gap in r²SCAN is typically 20 to 30% too narrow, by our tests."], "structure": {"cell": {"a": 3.541, "c": 14.285}, "sites": [["Au", "2c", "1/3", "2/3", 0.25], ["Al", "2a", 0, 0, 0], ["S", "4f", "1/3", "2/3", 0.089]], "relaxed_in": "r²SCAN", "starting_structure": "a calculated one, made by putting other elements into a structure from the Materials Project or the Crystallography Open Database and relaxing it with the learned potential PET-OMat", "slab": {"atoms": 72, "thickness_A": 15.9, "surface_cell": {"a": 6.13, "b": 14.28, "gamma": 90.0}}}, "values": {"surface_energy_J_per_m2": 0.54, "ionisation_energy_eV": 6.27, "electron_affinity_eV": 4.31, "ionisation_energy_hse06_eV": 6.66, "electron_affinity_hse06_eV": 4.22, "gap_at_face_eV": 1.97, "tensile_surface_stress_averaged_over_directions_N_per_m": 0.6, "outer_atoms_move_out_from_slab_middle_A": {"Au": -0.15, "S": 0.15, "Al": -0.37}}, "ground_state": {"method": "r²SCAN", "program": "dft", "energy_above_hull_meV_per_atom": 0, "magnetic_order": "none"}, "run_times": {"this_property": ["The learned potential PET-OMat, first guess at the structure, which DFT may not use (8 atoms): 10 s on 4 vCPUs (AMD EPYC).", "The learned potential PET-OMat, screening and relaxations of candidate slabs, 3 runs (at most 128 atoms): from 41 s (1 face) to 5.3 min (13 faces) on 16 vCPUs, summing to 7.9 min.", "r²SCAN relaxation in a fixed cell, 6 runs (cell with vacuum): from 17 s (32 atoms, 10 k-points, 4 steps) to 2.3 min (96 atoms, 6 k-points, 7 steps) on 16 vCPUs, summing to 5.5 min.", "r²SCAN single point, 6 runs: from 7 s (8 atoms, 96 k-points) to 57 s (32 atoms, 12 k-points, cell with vacuum) on 4 vCPUs (Intel Xeon), summing to 1.9 min.", "r²SCAN single point, 6 runs (cell with vacuum): from 15 s (64 atoms, 2 k-points) to 52 s (72 atoms, 8 k-points) on 16 vCPUs (Intel Xeon), summing to 3.7 min.", "r²SCAN single point with band energies, 3 runs (cell with vacuum): from 60 s (48 atoms, 12 k-points, bands at 23 k-points) to 2.8 min (96 atoms, 6 k-points, bands at 17 k-points) on 16 vCPUs (Intel Xeon), summing to 5.1 min.", "r²SCAN single point with band energies, 2 runs (8 atoms, bands at 1 k-point): 8 s (98 k-points) and 8 s (72 k-points) on 4 vCPUs (Intel Xeon).", "HSE06 single point with band energies (8 atoms, 98 k-points, bands at 4 k-points): 37 s on 16 vCPUs (Intel Xeon).", "HSE06 single point, 3 runs (cell with vacuum): from 53 s (32 atoms, 4 k-points) to 86 s (64 atoms, 2 k-points) on 16 vCPUs (Intel Xeon), summing to 3.6 min.", "Together these used 7.2 vCPU-hours.", "These runs were for 3 cuts of its faces together."]}}